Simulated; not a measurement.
{"formula": "Ba4PtTi2O10", "space_group": "Cmce", "property": "point defect", "of": {"defect": "Ti vacancy"}, "method": {"name": "HSE06 supercell at one k-point, with the atoms held where r²SCAN left them after a search in PBEsol, and corrected for its size", "program": "VASP 6.6.1, with our DFT code for the band gap and the permittivities, and pydefect 0.10.1 for the correction"}, "notes": ["Charges from +4 to −4 were calculated, in a supercell of 102 atoms whose images lie 11.0 Å apart. There, at one mean-value k-point, away from Γ, VASP relaxed 69 defect structures with PBEsol, and then, with r²SCAN, the best at each charge that the defect held. A relaxation stops, often at its first step in the second functional, once it is predicted to gain under 4 meV more in the first or 8 meV in the second, and that gain is counted. One that runs out of steps may have up to 50 meV left. The size correction (after Kumagai and Oba) uses a static permittivity of 17 to 35 by axis.", "The remaining notes are on the crystal's structure and ground state.", "In our tests on compounds of Rh, Ir, Pd, Pt or Au with oxygen or a halogen, the gap in r²SCAN was typically 30 to 50% narrower than HSE06's, which may itself be too wide.", "With spin–orbit coupling a gap in r²SCAN is usually too narrow, so it needn't be nearer the real one than the gap without."], "caution": "Some of these results are doubtful; see the notes after them.", "values": {"stable_charges": null, "transition_levels": null}, "structure": {"cell": {"a": 5.786, "b": 13.403, "c": 13.134}, "sites": [["Ba", "8f", 0, 0.0306, 0.3593], ["Ba", "8f", 0, 0.2346, 0.1049], ["Pt", "4a", 0, 0, 0], ["Ti", "8f", 0, 0.1368, 0.8444], ["O", "8e", 0.25, 0.3767, 0.25], ["O", "8f", 0, 0.0352, 0.151], ["O", "8f", 0, 0.2302, 0.351], ["O", "16g", 0.2251, 0.1095, 0.9615]], "relaxed_in": "r²SCAN", "starting_structure": "a calculated one from the Materials Project"}, "ground_state": {"method": "r²SCAN", "program": "our DFT code", "energy_above_hull_meV_per_atom": 0, "magnetic_order": "none"}, "notes_on_the_results": {"notes": ["VASP then ran HSE06 on seven of the defect's structures and on the perfect cell, with the atoms held. Those are the states that were stable in r²SCAN or might become so, and the hybrid hasn't tested any other charge. The valence-band top is the perfect cell's highest level, moved by r²SCAN's step from its k-point to the true top, and the gap of 3.7 eV is HSE06's by our DFT code. These values leave out spin–orbit coupling, which narrows the ground state's gap by 0.11 eV.", "Its levels in HSE06 aren't settled, since not every run finished soundly.", "Counting from the valence-band top, the study from r²SCAN's energies, in the same gap, has (+2/+1) at 0.46 eV; (+1/0) at 0.63 eV; (0/−1) at 1.05 eV; (−1/−2) at 1.22 eV; (−2/−3) at 1.57 eV; (−3/−4) at 1.73 eV.", "These further numbers aren't settled. By HSE06's own states, at +1, 0, −1, −2, −3 and −4, (+1/−1) lies 0.91 eV above the valence-band top, (−1/−2) lies 1.39 eV above the valence-band top and (−2/−4) lies 1.53 eV above the valence-band top.", "The remaining notes are on the crystal's structure and ground state.", "The ground state's band edges weren't searched for again with spin–orbit coupling, so its gap with that may be too wide."], "on_the_method": {"known_error": "This sort of defect wasn't checked systematically, but donors' levels deeper than 0.1 eV were 0.3 eV from measured ones on average, and anion vacancies' 0.5 eV."}}, "run_times": {"this_property": ["Our DFT code, HSE06 single point with band energies (34 atoms, 24 k-points, bands at 1 k-point): 3.3 min on 32 vCPUs (AMD EPYC).", "Our DFT code, r²SCAN single point with band energies (34 atoms, 75 k-points, bands at 4 k-points): 15 s on 16 vCPUs (AMD EPYC).", "Our DFT code, r²SCAN DFPT Γ-point phonons, permittivity and Born charges with their ground state (34 atoms, 30 k-points, further k-points of its own for the field's response): 3.3 min on 16 vCPUs (AMD EPYC).", "pydefect, finite-size charge corrections, 65 runs: 2 to 4 s each on 4 vCPUs, summing to 2.8 min.", "Its runs, timed or not, include those on the perfect crystal, and the semilocal search for the defect's structures."]}}